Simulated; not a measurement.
{"material": "amorphous Al₆₅Si₃₅ oxide", "family": "silicate, aluminate and oxynitride glasses", "design": {"Al": 65, "Mg": 0, "Sr": 0, "La": 0, "Y": 0, "Sc": 0, "Ta": 0, "Ti": 0, "nitrogen": 0}, "nominal_atomic_percent": {"Al": 24.3, "Si": 13.08, "O": 62.62}, "method": "A learned potential (a NEP fitted to r²SCAN) cooled 16 melts of about 401 atoms from 3550 K at 7 K/ps in LAMMPS. Anions were kept from pairing in the melts, and any percentage of N in the name is of the anions. The densities and neighbours are the potential's, at 300 K, over the 16 that stayed amorphous. The mean coordination counts the anions around a cation, which lie within 2.4 Å of Al and 2.1 Å of Si. The neighbours are counted in the same way. The rest are means over small cells, which the potential quenched faster. r²SCAN in the DFT code relaxed the atoms without spin, in a cell whose volume the potential had set, and HSE06 was run on the result. A gap lies between a cell's highest filled and lowest empty levels at Γ, so tail and defect states count. The formation energy is from the elements' crystals and O₂ and N₂ molecules, with no correction. The quench is many orders of magnitude faster than any real melt's, and the glass has no hydrogen or pores, so a deposited film may be denser or lighter. This composition may crystallise or unmix when it is really melted.", "check_against_measurements": {"summary": "This method's density was compared with 56 measurements on bulk silicate, aluminate and oxynitride glasses, of which 23 were new after the potential's last refit. It was 4% low on average and 11% low at worst, in the only glass with Ta, and a change between two glasses was off by 3.7% (root mean square). Only one glass had Ti, and every one with nitrogen also had Mg, Sr, Sc, Y or La. The number density is the same quantity over the known mean mass, so it has the same errors. No deposited film was compared, and nor was any gap, formation energy or coordination number.", "properties": {"density": {"bar": "met", "least_change_taken_as_resolved": "8%"}, "number density": {"bar": "met", "least_change_taken_as_resolved": "8%"}}}, "density_g_per_cm3": {"mean": 2.653, "standard_error": 0.008}, "atoms_per_nm3": {"mean": 78.895, "standard_error": 0.248}, "mean_coordination": {"mean": 4.261, "standard_error": 0.01}, "formation_energy_ev_per_atom": {"mean": -3.024, "standard_error": 0.006}, "r2scan_gap_ev": {"mean": 4.439, "standard_error": 0.072}, "hse06_gap_ev": {"mean": 5.549, "standard_error": 0.07}, "each_glass_density_g_per_cm3": [2.648, 2.65, 2.612, 2.629, 2.618, 2.652, 2.669, 2.661, 2.637, 2.648, 2.725, 2.604, 2.642, 2.697, 2.645, 2.706], "neighbours": {"Al": {"O": {"number": 4.394, "distance_angstrom": 1.82}}, "Si": {"O": {"number": 4.014, "distance_angstrom": 1.634}}}, "small_cells": {"asked": 6, "relaxed": 6, "with_hse06": 6, "whose_relaxation_ended_early": 0, "with_crystalline_order": 0}, "run_times": ["a learned potential's quench at 7 K/ps in LAMMPS, 4 melts to a run, 4 runs (396 to 404 atoms): 3,356 to 3,959 s each on 4 vCPUs (AMD EPYC).", "a learned potential's quench of 6 small cells in LAMMPS (83 atoms): 211 s on 4 vCPUs (AMD EPYC).", "r²SCAN relaxation, 6 runs (80 to 83 atoms): 39 to 115 s each on 16 vCPUs (AMD EPYC, Intel Xeon).", "r²SCAN single point, 6 runs (80 to 83 atoms): 9 to 30 s each on 16 vCPUs (AMD EPYC, Intel Xeon).", "HSE06 single point, 6 runs (80 to 83 atoms): 13 to 26 s each on 16 vCPUs (AMD EPYC, Intel Xeon)."]}